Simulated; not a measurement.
{"formula": "HgCdTe2", "space_group": "Pbcn", "property": "infrared spectrum", "method": {"name": "r²SCAN+rVV10, from the harmonic vibrations at Γ and the Born charges, with the response to a field in r²SCAN", "program": "dft", "known_error": "In our tests of r²SCAN on 200 measured infrared and Raman lines of 41 crystals, half of the frequencies were within 1.6% and nine in ten within 7%, soft ones worst, but no intensity was compared with a measurement."}, "notes": ["By symmetry, the optical modes are 5Ag + 7B1g + 5B2g + 7B3g, seen in Raman spectra alone; 6B1u + 4B2u + 6B3u, seen in infrared spectra alone; and 5Au, seen in neither.", "Only a few kinds of bond are examined in naming a mode's motion, so it may also stretch others.", "The lines are at their harmonic, transverse frequencies. Stability away from Γ wasn't calculated. Intensities are areas, averaged over directions and for a mole of the formula as it's written. A relative one has the largest as 100, and is null where symmetry forbids the line. Brackets give the direction of the field that is absorbed. Only the main shares of the kinetic energy are given.", "The values leave out spin–orbit coupling.", "The remaining notes are on the crystal's structure and ground state.", "Without spin–orbit coupling, a narrow gap in r²SCAN+rVV10 of a compound of Sb, Te, Hg or Tl can be too wide as well as too narrow.", "With spin–orbit coupling a gap in r²SCAN+rVV10 is usually too narrow, so it needn't be nearer the real one than the gap without."], "caution": "Some of these results are doubtful; see the notes after them.", "structure": {"cell": {"a": 6.35, "b": 12.985, "c": 6.426}, "sites": [["Hg", "4c", 0, 0.0954, 0.25], ["Cd", "4c", 0, 0.7462, 0.25], ["Te", "8d", 0.2117, 0.3828, 0.0476]], "relaxed_in": "r²SCAN+rVV10", "starting_structure": "a calculated one from the Alexandria database"}, "values": {"infrared_active_lines": 16, "strongest_line_cm-1": 119, "its_intensity_km_per_mol": 81.0, "total_intensity_km_per_mol": 361, "highest_polar_longitudinal_frequency_cm-1": 197, "lines": [{"frequency_cm-1": 15, "symmetry": "B3g", "relative_intensity": null, "raman_active": true, "kinetic_energy": "Hg 50%, Te 43%"}, {"frequency_cm-1": 22, "symmetry": "B1g", "relative_intensity": null, "raman_active": true, "kinetic_energy": "Te 54%, Hg 40%"}, {"frequency_cm-1": 27, "symmetry": "B1u (∥ c)", "relative_intensity": 5, "raman_active": false, "kinetic_energy": "Hg 67%, Te 26%"}, {"frequency_cm-1": 30, "symmetry": "B3u (∥ a)", "relative_intensity": 4, "raman_active": false, "kinetic_energy": "Hg 64%, Te 31%"}, {"frequency_cm-1": 32, "symmetry": "B1g", "relative_intensity": null, "raman_active": true, "kinetic_energy": "Hg 72%"}, {"frequency_cm-1": 33, "symmetry": "B3g", "relative_intensity": null, "raman_active": true, "kinetic_energy": "Hg 57%, Te 30%"}, {"frequency_cm-1": 34, "symmetry": "B2g", "relative_intensity": null, "raman_active": true, "kinetic_energy": "Hg 79%"}, {"frequency_cm-1": 38, "symmetry": "Ag", "relative_intensity": null, "raman_active": true, "kinetic_energy": "Hg 98%"}, {"frequency_cm-1": 41, "symmetry": "Au", "relative_intensity": null, "raman_active": false, "kinetic_energy": "Hg 85%"}, {"frequency_cm-1": 43, "symmetry": "B2u (∥ b)", "relative_intensity": 30, "raman_active": false, "kinetic_energy": "Hg 64%, Te 29%"}, {"frequency_cm-1": 43, "symmetry": "B1u (∥ c)", "relative_intensity": 0, "raman_active": false, "kinetic_energy": "Te 43%, Cd 34%, Hg 23%"}, {"frequency_cm-1": 44, "symmetry": "Ag", "relative_intensity": null, "raman_active": true, "kinetic_energy": "Cd 56%, Te 43%"}, {"frequency_cm-1": 45, "symmetry": "Au", "relative_intensity": null, "raman_active": false, "kinetic_energy": "Cd 49%, Te 38%"}, {"frequency_cm-1": 45, "symmetry": "B3u (∥ a)", "relative_intensity": 0, "raman_active": false, "kinetic_energy": "Hg 44%, Te 30%, Cd 25%"}, {"frequency_cm-1": 46, "symmetry": "B3g", "relative_intensity": null, "raman_active": true, "kinetic_energy": "Cd 48%, Te 36%, Hg 17%"}, {"frequency_cm-1": 49, "symmetry": "B1g", "relative_intensity": null, "raman_active": true, "kinetic_energy": "Cd 39%, Te 33%, Hg 28%"}, {"frequency_cm-1": 51, "symmetry": "B2g", "relative_intensity": null, "raman_active": true, "kinetic_energy": "Te 49%, Cd 30%, Hg 21%"}, {"frequency_cm-1": 56, "symmetry": "B1u (∥ c)", "relative_intensity": 3, "raman_active": false, "kinetic_energy": "Te 54%, Cd 26%, Hg 20%"}, {"frequency_cm-1": 58, "symmetry": "B1g", "relative_intensity": null, "raman_active": true, "kinetic_energy": "Te 56%, Cd 38%"}, {"frequency_cm-1": 58, "symmetry": "B3u (∥ a)", "relative_intensity": 0, "raman_active": false, "kinetic_energy": "Te 57%, Cd 41%"}, {"frequency_cm-1": 60, "symmetry": "B3g", "relative_intensity": null, "raman_active": true, "kinetic_energy": "Te 53%, Cd 27%, Hg 20%"}, {"frequency_cm-1": 96, "symmetry": "Au", "relative_intensity": null, "raman_active": false, "kinetic_energy": "Te 99%"}, {"frequency_cm-1": 105, "symmetry": "Ag", "relative_intensity": null, "raman_active": true, "kinetic_energy": "Te 100%"}, {"frequency_cm-1": 113, "symmetry": "B2u (∥ b)", "relative_intensity": 14, "raman_active": false, "kinetic_energy": "Te 96%"}, {"frequency_cm-1": 114, "symmetry": "B2g", "relative_intensity": null, "raman_active": true, "kinetic_energy": "Te 100%"}, {"frequency_cm-1": 118, "symmetry": "B1u (∥ c)", "relative_intensity": 69, "raman_active": false, "kinetic_energy": "Cd 56%, Te 44%"}, {"frequency_cm-1": 119, "symmetry": "B3u (∥ a)", "relative_intensity": 100, "raman_active": false, "kinetic_energy": "Cd 54%, Te 45%"}, {"frequency_cm-1": 120, "symmetry": "B1g", "relative_intensity": null, "raman_active": true, "kinetic_energy": "Cd 56%, Te 43%"}, {"frequency_cm-1": 123, "symmetry": "B3g", "relative_intensity": null, "raman_active": true, "kinetic_energy": "Cd 58%, Te 39%"}, {"frequency_cm-1": 125, "symmetry": "B3u (∥ a)", "relative_intensity": 15, "raman_active": false, "kinetic_energy": "Cd 54%, Te 46%"}, {"frequency_cm-1": 127, "symmetry": "B1u (∥ c)", "relative_intensity": 54, "raman_active": false, "kinetic_energy": "Cd 55%, Te 43%"}, {"frequency_cm-1": 129, "symmetry": "B3g", "relative_intensity": null, "raman_active": true, "kinetic_energy": "Te 54%, Cd 46%"}, {"frequency_cm-1": 130, "symmetry": "B1g", "relative_intensity": null, "raman_active": true, "kinetic_energy": "Te 54%, Cd 45%"}, {"frequency_cm-1": 130, "symmetry": "B2u (∥ b)", "relative_intensity": 54, "raman_active": false, "kinetic_energy": "Te 58%, Cd 42%"}, {"frequency_cm-1": 131, "symmetry": "Au", "relative_intensity": null, "raman_active": false, "kinetic_energy": "Te 94%", "motion": "stretches Hg–Te"}, {"frequency_cm-1": 131, "symmetry": "Ag", "relative_intensity": null, "raman_active": true, "kinetic_energy": "Te 96%", "motion": "stretches Hg–Te"}, {"frequency_cm-1": 138, "symmetry": "B2g", "relative_intensity": null, "raman_active": true, "kinetic_energy": "Te 93%", "motion": "stretches Hg–Te"}, {"frequency_cm-1": 138, "symmetry": "Ag", "relative_intensity": null, "raman_active": true, "kinetic_energy": "Te 60%, Cd 40%"}, {"frequency_cm-1": 139, "symmetry": "Au", "relative_intensity": null, "raman_active": false, "kinetic_energy": "Te 63%, Cd 37%"}, {"frequency_cm-1": 144, "symmetry": "B2u (∥ b)", "relative_intensity": 22, "raman_active": false, "kinetic_energy": "Te 73%, Cd 27%"}, {"frequency_cm-1": 151, "symmetry": "B2g", "relative_intensity": null, "raman_active": true, "kinetic_energy": "Cd 55%, Te 45%"}, {"frequency_cm-1": 193, "symmetry": "B3u (∥ a)", "relative_intensity": 35, "raman_active": false, "kinetic_energy": "Hg 53%, Te 46%", "motion": "stretches Hg–Te"}, {"frequency_cm-1": 193, "symmetry": "B1u (∥ c)", "relative_intensity": 40, "raman_active": false, "kinetic_energy": "Hg 53%, Te 46%", "motion": "stretches Hg–Te"}, {"frequency_cm-1": 193, "symmetry": "B1g", "relative_intensity": null, "raman_active": true, "kinetic_energy": "Hg 53%, Te 46%", "motion": "stretches Hg–Te"}, {"frequency_cm-1": 194, "symmetry": "B3g", "relative_intensity": null, "raman_active": true, "kinetic_energy": "Hg 53%, Te 46%", "motion": "stretches Hg–Te"}]}, "ground_state": {"method": "r²SCAN+rVV10", "program": "dft", "energy_above_hull_meV_per_atom": 29, "magnetic_order": "none"}, "notes_on_the_results": {"notes": ["The Born charges, as means over directions and each element's atoms, are 1.72 for Hg, 2.16 for Cd and −1.94 for Te. A line's dipole needn't follow from the mean Born charges, since their principal values run from 1.09 to 2.50 for Hg and from −2.48 to −1.37 for Te.", "The lowest vibration at Γ, at 15 cm⁻¹, is too near zero to tell whether the crystal would distort.", "The remaining notes are on the crystal's structure and ground state.", "The crystal's relaxation began in space group P2_1/c with 16 atoms in the primitive cell, and ended within 0.03 Å of the higher symmetry of space group Pbcn.", "Another structure of this formula, one from the Materials Project in space group R3m, lies 25 meV per atom below the crystal.", "The ground state's band edges weren't searched for again with spin–orbit coupling, so its gap with that may be too wide."]}, "run_times": {"this_property": ["r²SCAN+rVV10 finite-difference Γ-point phonons with their ground state (16 atoms, 48 k-points): 12 min on 16 vCPUs (Intel Xeon).", "r²SCAN DFPT permittivity and Born charges with their ground state (16 atoms, 48 k-points, 196-point k-mesh for the density and further k-points of its own for the field's response): 6.0 min on 16 vCPUs (AMD EPYC).", "Together these used 4.7 vCPU-hours."]}}